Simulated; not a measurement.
{"formula": "Co4ZnGa3", "space_group": "P4/mmm", "property": "electron–phonon coupling and superconductivity", "method": {"name": "An attempt at harmonic phonons and their coupling to the electrons by linear response in r²SCAN, without spin–orbit coupling, and then at the isotropic Eliashberg equations, with an assumed μ* of 0.13, the conventional value (arXiv:cond-mat/9604124), which we take at the phonons' root mean square energy", "program": "dft", "known_error": "In our tests on 39 superconductors it gave 0.3 to 5.5 times the measured transition temperature, and typically 1.3 times, on 20 its λ was typically 1.5 times the value inferred from experiment, and a few metals that hardly superconduct, or don't, got transitions of up to 12 K."}, "notes": ["With an eighth of the points on the mesh for the Fermi surface, λ comes out within 1%. The full mesh's density of states is within 3% of the converged one. The phonons' own mesh wasn't refined. At q = (0, 0, 0.5), q = (0.5, 0, 0.5) and q = (0.5, 0.5, 0.5) in the reciprocal axes of the cell that is given, where a distortion would double the primitive cell, the phonons are merely interpolated, so an instability there could be missed.", "The remaining notes are on the crystal's structure and ground state.", "r²SCAN puts the magnetic metals Cr, Fe and Co too low in energy beside many of their compounds, so one that has been made can seem unstable, most of all where that element is among its competing phases.", "r²SCAN can give a metal moments that are too large, or that the real one lacks, and can choose the wrong order."], "caution": "Some of these results are doubtful; see the notes after them.", "structure": {"cell": {"a": 2.883, "c": 11.263}, "sites": [["Co", "2g", 0, 0, 0.1284], ["Co", "2g", 0, 0, 0.3759], ["Zn", "1c", 0.5, 0.5, 0], ["Ga", "1d", 0.5, 0.5, 0.5], ["Ga", "2h", 0.5, 0.5, 0.2478]], "relaxed_in": "r²SCAN", "starting_structure": "a calculated one from the Alexandria database"}, "values": {"electron_phonon_coupling_lambda": null, "superconducting_temperature_K": null}, "ground_state": {"method": "r²SCAN", "program": "dft", "energy_above_hull_meV_per_atom": 24, "magnetic_order": "antiferromagnetic"}, "notes_on_the_results": {"notes": ["No value is given. The ground state has moments, which a run in PBEsol didn't keep, and this calculation is of the crystal without them.", "The run's numbers follow all the same. They may be far off.", "The DFT code relaxed the crystal again in r²SCAN, where its volume is 2.1% smaller and its cell's proportions change by 2%. Linear response gave its harmonic phonons and their coupling to the electrons, on a mesh that stands for a supercell 11 Å wide. The electrons' smearing of 0.4 eV, with which the phonons were calculated, can hide a weak charge-density wave. For the sums over the Fermi surface, the phonons and their coupling were interpolated onto a much denser mesh.", "Coupling: λ = 0.05, with 0.28 states per eV per atom at r²SCAN's Fermi level. The density of states is averaged over much less than 0.1 eV, and a mean over that range differs from it. The phonons that couple have a logarithmic mean of 20.0 meV and a root mean square of 24.1 meV, so λ⟨ω²⟩ = 30 meV². That product goes inversely as the mass of the atoms that move, so it weighs light atoms most, and compares the strength of scattering only between crystals of like masses. The highest phonon is 37.4 meV.", "Phonons under 23.4 meV give half of λ. By wavevector, the 21% of the zone that couples most strongly gives half. The three lowest of the 24 branches give 25%. By the atoms that move, Co gives 0.03, Zn gives 0.01 and Ga gives 0.02.", "Transition: the isotropic Eliashberg equations give none down to 0.1 K with an assumed repulsion of μ* = 0.13, or even 0.10.", "The coupling makes the electrons 1 + λ = 1.05 times as heavy, and with that their heat capacity over the temperature is γ = 5.58 mJ/(mol K²) per formula unit. The bands alone give a plasma energy of E = 3.7 eV and a Fermi speed of v = 0.46 × 10⁶ m/s, in the mean over directions. With no isotropic transition, no gap, penetration depth or coherence length is given.", "The remaining notes are on the crystal's structure and ground state.", "In its magnetic order, a distortion strains the crystal by up to 2.2%, which is averaged out in the structure that is given."]}, "run_times": {"this_property": ["r²SCAN single point, 2 runs (8 atoms): 8 s (98 k-points) and 14 s (864 k-points) on 4 vCPUs (Intel Xeon).", "r²SCAN relaxation (8 atoms, 392 k-points, 5 steps): 23 s on 4 vCPUs (Intel Xeon).", "r²SCAN DFPT electron–phonon coupling with its ground state, Boltzmann resistivity and Eliashberg equations (8 atoms, 432 k-points, 16-point q-mesh, 8,192-point fine k- and q-mesh): 24 min on 60 vCPUs (Intel Xeon).", "Together these used 24 vCPU-hours."]}}